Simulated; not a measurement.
{"title": "Later ligand exchange, on hydroxylated monoclinic HfO₂(-111), with 2.3 terminal OH and 2.3 bridging OH per nm²: first Hf(MeCp)₂Me(OMe) binds at O–H and loses Me as CH₄; and in this step the grafted group loses OMe as MeOH to another O–H", "sort": "later ligand exchange", "process": "Steps of this sort occur in a precursor's half-cycle of atomic layer deposition. These molecules and this surface are one of many combinations that were calculated for comparison, and need not be a working process.", "equation": "O–H* + O–Hf(MeCp)₂(OMe)* → (O)₂Hf(MeCp)₂* + MeOH", "notation": "A star marks what is bound to the surface. The atoms before a grafted atom count the surface's hydrogens that its ligands have taken, and it may be bonded to more. MeCp is methylcyclopentadienyl, Me is methyl and OMe is methoxo.", "surface": "hydroxylated monoclinic HfO₂(-111), with 2.3 terminal OH and 2.3 bridging OH per nm², carrying the product of O–H* + Hf(MeCp)₂Me(OMe) → O–Hf(MeCp)₂(OMe)* + CH₄. Its Hf atom is bonded to one O of the face's own", "molecules": ["Hf(MeCp)₂Me(OMe), methoxo(methyl)bis(methylcyclopentadienyl)hafnium", "MeOH, methanol"], "series": [{"series": "on several surfaces: first Hf(MeCp)₂Me(OMe) binds at X–H and loses Me as CH₄; and in this step the grafted group loses OMe as MeOH to another X–H", "what_changes": "the surface", "here": "hydroxylated monoclinic HfO₂(-111), with 2.3 terminal OH and 2.3 bridging OH per nm²"}], "method": {"slab": "The slab was cut from the bulk crystal, with 3 trilayers, of which the lowest is held. Water was split on it, at places that were sought with the learned potential PET-MAD and ranked in r²SCAN+rVV10. Its back has the same ending, which is held too. The cell has r²SCAN+rVV10's own lattice constants. A terminal OH can lean over to bridge two Hf at almost no change of energy, so an adsorbate can move it. On the like face of ZrO₂ every OH is bridging. For this record DFT relaxed all but the 45 held atoms of the slab's 157 (Hf₃₇C₁₃H₂₈O₇₉), in a periodic cell of 11.87 by 12.09 Å at 114° (1.31 nm²) that is 30 Å high.", "dft": "Plane-wave PAW DFT in our DFT code, with a cutoff of 540 eV (around which the plane waves fade out), the Γ point alone, Gaussian smearing of 0.01 eV and a dipole correction. Each gas is one molecule in a box, at the same cutoff. Structures were converged on r²SCAN+rVV10's own forces, to 0.03 eV/Å unless a doubt says otherwise, by our optimiser, in which a learned potential only chooses the next point. Each energy is then a single point with a search for lower electronic states, magnetic ones included. The values in HSE06-D3(BJ), rev-vdW-DF2, RPBE and ωB97M-V are such single points on r²SCAN+rVV10's structures, and not those methods' own minima or saddles. RPBE has no dispersion term, so can put a state that dispersion binds, as it does a large adsorbed molecule, far too high.", "search": "Paths were searched with the potential PET-MAD (PET-MAD-S 1.6, learned from r²SCAN without spin), with D3(BJ) added. From 6 choices of reacting atoms it relaxed 224 poses with the bonds half made, tried to climb from 33 of them to saddles, and drove the bonds from 20 other starts, and found 22 paths, repeats included. The choices were of these sorts: at an OH bonded to two Hf, with that group's own hydrogen; at an O atom bonded to three Hf, with the proton of a neighbour, an OH bonded to two Hf. A second learned potential made 175 further searches for saddles. The path that is given began as the second potential's proposal. 6 of the lowest paths were then tried in DFT. The record gives one that runs downhill from the gas if there is one, and otherwise the lowest, preferring those without side reactions. Each saddle has a negative curvature in DFT, and was followed down on both sides. A lower path, or another reaction altogether, may exist.", "zero_point_terms": "They are harmonic, from the vibrations of 13 atoms at and around the reacting bonds, with all the others held. Each is for r²SCAN+rVV10's own states, and needn't suit a method whose value is between others.", "warnings": "The optimiser's points go through the program's interface for dynamics, which can warn of a trajectory's energy whenever the search jumps to an unrelated structure. A real change of electronic state at a given structure shows against its single point, and is then listed as a doubt."}, "known_errors": ["This sort of step missed our check against measurements. Against 4 measured apparent activation energies, of silanes with silica's OH and of water with Al–CH₃, with zero-point terms added, r²SCAN+rVV10 was off by 0.27 eV on average (31% of their mean size), and too low in 2. On the same structures the error was 0.26 eV (30%) in HSE06-D3(BJ), 0.28 eV (33%) in rev-vdW-DF2, 0.48 eV (56%) in RPBE. Of 5 differences over 0.3 eV between those cases, r²SCAN+rVV10 had the right sign in 3, and was off by 0.45 eV (55%) on average. One reference was measured in supercritical CO₂, and one is our slope through two measured rates. No barrier of a metal precursor, or on a nitride, was checked. As a rough test of energies, one molecule's ligand exchanges in r²SCAN+rVV10 released this share of a whole cycle's measured heat, which includes the film's condensation: 72% for Al₂O₃.", "In 97 random steps of this kind, searched with one potential, a second search with twice the tries found a path more than 0.1 eV lower, or one with no barrier, in 16, where barriers averaged 0.9 eV. Three slower ones hadn't ended, and neither search can find a mechanism that wasn't among its routes.", "On our structures, mostly of non-metals, VASP's single points repeated 133 of r²SCAN+rVV10's barriers to 0.008 eV on average (1% of their mean size), and 159 reaction energies to 0.012 eV (1%). A finer k-mesh moved such values by under 0.01 eV on average (under 1%), and by 0.17 eV at most.", "Energies are electronic ones, extrapolated to no smearing, with no zero-point, thermal or entropy terms and no spin–orbit coupling. They hold for this slab and coverage, and the slab's size wasn't varied for this case."], "doubts": ["Some of these results are doubtful; see the notes after them."], "reacting_bonds": {"site_and_mechanism": "at an O atom bonded to three Hf, with the proton of a neighbour, an OH bonded to two Hf", "bonds_to_form": ["H118–O154", "Hf126–O109"], "bonds_to_break": ["O116–H118"], "bonds_free_to_break_or_stay": ["Hf107–O154", "Hf126–O154"]}, "outcome": "One saddle was found on the path. The path's largest rise is from the surface before the step to the products apart.", "values": [{"quantity": "barrier", "definition": "The energy of the saddle less that of the surface before the step. The path itself starts 0.10 eV above the latter, and no barrier between those two was calculated.", "eV": {"r²SCAN+rVV10": 1.36, "HSE06-D3(BJ)": 1.36, "rev-vdW-DF2": 1.3, "RPBE": 1.38, "ωB97M-V": 1.52}, "agreement": "The slab's 4 methods with dispersion span 0.22 eV, or 16% of r²SCAN+rVV10's value.", "zero_point_term_to_add_eV": {"r²SCAN+rVV10": -0.04}}, {"quantity": "reverse barrier", "definition": "The energy of the saddle less that of the path's end.", "eV": {"r²SCAN+rVV10": 0.0, "HSE06-D3(BJ)": 0.01, "rev-vdW-DF2": 0.01, "RPBE": 0.04, "ωB97M-V": 0.0}, "agreement": "The slab's 4 methods with dispersion span 0.01 eV.", "zero_point_term_to_add_eV": {"r²SCAN+rVV10": -0.01}}, {"quantity": "largest rise", "definition": "Each method's own largest rise from one state to a later one, between the reactants and the products, among the states that it calculated. In r²SCAN+rVV10 it's from the surface before the step to the products apart.", "eV": {"r²SCAN+rVV10": 1.99, "HSE06-D3(BJ)": 1.91, "rev-vdW-DF2": 1.8, "RPBE": 1.38, "ωB97M-V": 2.07}, "agreement": "The slab's 4 methods with dispersion span 0.27 eV, or 14% of r²SCAN+rVV10's value.", "zero_point_term_to_add_eV": {"r²SCAN+rVV10": -0.09}}, {"quantity": "reaction energy", "definition": "The energy of the products apart less that of the surface before the step. It's negative where the step releases energy. The surface after was relaxed from this path's end, and may not be in its lowest form.", "eV": {"r²SCAN+rVV10": 1.99, "HSE06-D3(BJ)": 1.91, "rev-vdW-DF2": 1.8, "RPBE": 1.17, "ωB97M-V": 2.07}, "agreement": "The slab's 4 methods with dispersion agree on the sign, and span 0.27 eV, or 14% of r²SCAN+rVV10's value. RPBE, without dispersion, has the same sign as r²SCAN+rVV10.", "zero_point_term_to_add_eV": {"r²SCAN+rVV10": -0.09}}, {"quantity": "reaction energy to the lowest product found", "definition": "The same equation's energy, to the lowest product of a separate search over sites and conformers, which a learned potential proposed and DFT relaxed. No path to that product was calculated. This case's series take this value. Its route or site, before it relaxed: at an OH bonded to two Hf, with that group's own hydrogen. In it Hf107 is bonded to O83, O96, O85, O116, O109 and O114; O115 is bonded to Hf126, Hf92 and Hf108.", "eV": {"r²SCAN+rVV10": 1.69, "HSE06-D3(BJ)": 1.62, "rev-vdW-DF2": 1.5, "RPBE": 0.73, "ωB97M-V": 1.75}, "agreement": "The slab's 4 methods with dispersion agree on the sign, and span 0.25 eV, or 15% of r²SCAN+rVV10's value. RPBE, without dispersion, has the same sign as r²SCAN+rVV10."}, {"quantity": "reaction energy before anything leaves", "definition": "The energy of the path's end less that of the surface before the step.", "eV": {"r²SCAN+rVV10": 1.36, "HSE06-D3(BJ)": 1.34, "rev-vdW-DF2": 1.29, "RPBE": 1.34, "ωB97M-V": 1.52}, "agreement": "The slab's 4 methods with dispersion agree on the sign, and span 0.23 eV, or 17% of r²SCAN+rVV10's value. RPBE, without dispersion, has the same sign as r²SCAN+rVV10.", "zero_point_term_to_add_eV": {"r²SCAN+rVV10": -0.03}}, {"quantity": "desorption energy of what leaves", "definition": "The energy of the products apart less that of the path's end. It includes the surface's relaxation afterwards, and no barrier to it was searched for.", "eV": {"r²SCAN+rVV10": 0.63, "HSE06-D3(BJ)": 0.57, "rev-vdW-DF2": 0.51, "RPBE": -0.17, "ωB97M-V": 0.55}, "agreement": "The slab's 4 methods with dispersion agree on the sign, and span 0.12 eV, or 19% of r²SCAN+rVV10's value. RPBE, without dispersion, has the opposite sign to r²SCAN+rVV10.", "zero_point_term_to_add_eV": {"r²SCAN+rVV10": -0.06}}], "notes": ["No rate is given, since the barrier or the vibrations that were calculated don't support one."], "states": {"about": "All of these are r²SCAN+rVV10's, unless a key names another method. An atom's number is its place in the cell, and a bonded neighbour is any atom within about 1.3 times the sum of the covalent radii, which at a saddle can be a mere contact. Energies count from the surface before the step, with any arriving gas far away. An imaginary wavenumber is from DFT's curvature along a direction that the optimiser's model gave, so its size is a lower limit. Stiff vibrations are the harmonic ones above 1300 cm⁻¹, of the atoms around the reacting bonds alone. A slab's gap and edges are those of the whole thin slab at its k-points, surface states and underside included, so they aren't the material's own. Where a molecule has no bound empty level, its LUMO is a state of its box. The dipole is the whole cell's, and is positive where its positive end is on top.", "in_order": [{"state": "the surface before the step", "is": "a minimum", "energy_eV": 0.0, "lengths_Å": {"H118–O154": 3.13, "Hf126–O109": 3.31, "O116–H118": 0.99, "Hf107–O154": 2.24, "Hf126–O154": 2.11}, "stiff_vibrations_per_cm": [1468, 1500, 1521, 2994, 3069, 3088, 3243], "bonded_neighbours_Å": {"Hf107": "O96 2.08, O83 2.10, O85 2.15, O109 2.16, O116 2.17, O154 2.24, O114 2.25", "O109": "Hf100 2.09, Hf107 2.16, Hf97 2.17", "O116": "H118 0.99, Hf91 2.11, Hf107 2.17", "H118": "O116 0.99", "Hf126": "O120 1.93, O154 2.11, 10 C at 2.48 to 2.64", "O154": "C153 1.44, Hf126 2.11, Hf107 2.24"}, "bader_charges_e": {"Hf107": 2.76, "O109": -1.36, "O116": -1.32, "H118": 0.62, "Hf126": 2.39, "O154": -1.24}, "gap_eV": {"r²SCAN+rVV10": 4.03, "HSE06-D3(BJ)": 4.83}, "band_edges_from_the_vacuum_eV": {"r²SCAN+rVV10": {"highest_filled": -5.33, "lowest_empty": -1.31}, "HSE06-D3(BJ)": {"highest_filled": -5.75, "lowest_empty": -0.92}}, "dipole_e_Å": 0.66}, {"state": "the path's start", "is": "a minimum", "energy_eV": 0.1, "lengths_Å": {"H118–O154": 2.54, "Hf126–O109": 3.24, "O116–H118": 0.96, "Hf107–O154": 2.27, "Hf126–O154": 2.11}, "other_bonds_since_the_reactants": "Hf106–O121 formed"}, {"state": "the saddle", "is": "a saddle", "energy_eV": 1.36, "lengths_Å": {"H118–O154": 1.03, "Hf126–O109": 2.07, "O116–H118": 1.49, "Hf107–O154": 2.42, "Hf126–O154": 3.08}, "angles_deg": {"O116–H118–O154": 143, "Hf107–O154–H118": 74, "Hf126–O154–H118": 104, "O154–Hf126–O109": 60}, "imaginary_wavenumber_per_cm": 33, "stiff_vibrations_per_cm": [1424, 1467, 1497, 1498, 2617, 3002, 3068, 3090], "bonded_neighbours_Å": {"Hf107": "O83 2.06, O109 2.09, O96 2.09, O116 2.09, O114 2.19, O85 2.23, O154 2.42", "O109": "Hf126 2.07, Hf107 2.09, Hf97 2.22", "O116": "Hf91 1.96, Hf107 2.09", "H118": "O154 1.03", "Hf126": "O120 1.94, O109 2.07, 10 C at 2.48 to 2.70", "O154": "H118 1.03, C153 1.42, Hf107 2.42"}, "bader_charges_e": {"Hf107": 2.72, "O109": -1.37, "O116": -1.29, "H118": 0.64, "Hf126": 2.4, "O154": -1.23}, "gap_eV": {"r²SCAN+rVV10": 3.84, "HSE06-D3(BJ)": 4.65}, "dipole_e_Å": 0.62, "other_bonds_since_the_reactants": "Hf106–O121 formed, and Hf100–O109 parted"}, {"state": "the path's end", "is": "a minimum", "energy_eV": 1.36, "lengths_Å": {"H118–O154": 1.01, "Hf126–O109": 2.06, "O116–H118": 1.56, "Hf107–O154": 2.42, "Hf126–O154": 3.28}, "stiff_vibrations_per_cm": [1390, 1461, 1495, 1497, 2894, 3005, 3066, 3092], "bonded_neighbours_Å": {"Hf107": "O83 2.07, O116 2.08, O109 2.08, O96 2.09, O114 2.20, O85 2.24, O154 2.42", "O109": "Hf126 2.06, Hf107 2.08, Hf97 2.23", "O116": "Hf91 1.95, Hf107 2.08", "H118": "O154 1.01", "Hf126": "O120 1.94, O109 2.06, 10 C at 2.48 to 2.69", "O154": "H118 1.01, C153 1.42, Hf107 2.42"}, "bader_charges_e": {"Hf107": 2.72, "O109": -1.37, "O116": -1.29, "H118": 0.64, "Hf126": 2.39, "O154": -1.22}, "gap_eV": {"r²SCAN+rVV10": 3.81, "HSE06-D3(BJ)": 4.63}, "dipole_e_Å": 0.64, "other_bonds_since_the_reactants": "Hf106–O121 formed, and Hf100–O109 parted"}, {"state": "the surface after the step", "is": "a minimum", "lengths_Å": {"Hf126–O109": 2.07}, "bonded_neighbours_Å": {"Hf107": "O83 1.98, O116 1.99, O96 2.08, O114 2.24, O109 2.25, O85 2.25", "O109": "Hf126 2.07, Hf107 2.25, Hf97 2.34, Hf100 2.40", "O116": "Hf91 1.97, Hf107 1.99", "Hf126": "O120 1.94, O109 2.07, 10 C at 2.51 to 2.61"}, "bader_charges_e": {"Hf107": 2.68, "O109": -1.4, "O116": -1.26, "Hf126": 2.36}, "gap_eV": {"r²SCAN+rVV10": 3.7, "HSE06-D3(BJ)": 4.51}, "band_edges_from_the_vacuum_eV": {"r²SCAN+rVV10": {"highest_filled": -5.45, "lowest_empty": -1.75}, "HSE06-D3(BJ)": {"highest_filled": -5.85, "lowest_empty": -1.34}}, "dipole_e_Å": 0.65, "other_bonds_since_the_reactants": "Hf106–O121 formed"}, {"state": "the leaving gas", "is": "a molecule of CH₄O", "lengths_Å": {"H118–O154": 0.96}, "stiff_vibrations_per_cm": [1377, 1474, 1495, 1508, 2990, 3038, 3115, 3831], "bonded_neighbours_Å": {"H118": "O154 0.96", "O154": "H118 0.96, C153 1.42"}, "bader_charges_e": {"H118": 0.56, "O154": -1.11}, "homo_lumo_gap_eV": {"r²SCAN+rVV10": 6.42, "HSE06-D3(BJ)": 7.07}}]}, "structures": {"about": "Positions in Å of the reacting groups and the atoms that hold them, with the vacuum along +z. The slab is periodic in its plane, so two bonded atoms may be printed a cell apart. The minima and saddles are r²SCAN+rVV10's.", "the path's start": "O83 0.43 10.02 13.61; O85 -2.37 10.91 13.95; Hf91 2.15 9.03 14.47; O96 0.79 12.48 15.17; Hf97 -3.58 9.30 14.78; Hf100 -1.11 6.89 14.78; Hf107 -0.61 10.86 15.19; O109 -1.49 8.90 15.29; O114 -1.68 12.76 15.54; O116 1.16 9.95 16.11; H118 0.90 9.31 16.78; Hf126 -2.61 9.38 18.29; C153 -0.49 11.67 18.11; O154 -1.18 10.64 17.38; H155 -1.11 12.58 18.14; H156 0.45 11.90 17.61; H157 -0.27 11.34 19.12", "the saddle": "O83 0.30 9.93 13.63; O85 -2.36 10.87 13.94; Hf91 2.06 9.08 14.57; O96 0.79 12.57 15.16; Hf97 -3.64 9.33 14.87; Hf100 -1.04 6.70 14.77; Hf107 -0.53 10.95 15.21; O109 -1.78 9.51 16.07; O114 -1.69 12.78 15.55; O116 1.13 9.98 16.04; H118 0.55 10.58 17.27; Hf126 -2.53 9.11 17.95; C153 0.24 12.34 18.22; O154 -0.24 11.14 17.61; H155 -0.54 13.10 18.15; H156 1.14 12.70 17.72; H157 0.47 12.16 19.28", "the path's end": "O83 0.29 9.92 13.63; O85 -2.36 10.87 13.94; Hf91 2.05 9.09 14.57; O96 0.79 12.57 15.14; Hf97 -3.64 9.33 14.88; Hf100 -1.04 6.69 14.76; Hf107 -0.53 10.95 15.22; O109 -1.80 9.57 16.12; O114 -1.69 12.79 15.54; O116 1.12 9.98 16.04; H118 0.62 10.73 17.31; Hf126 -2.57 9.08 17.97; C153 0.24 12.52 18.17; O154 -0.17 11.29 17.59; H155 -0.58 13.24 18.07; H156 1.13 12.92 17.66; H157 0.47 12.39 19.23"}, "notes_on_the_results": {"doubts": ["By the path's start, Hf106–O121 formed too. The equation doesn't show that, and the energies include it."]}, "run_times": ["search for the lowest product with the learned potential PET-MAD and D3(BJ), 2 runs (157 to 162 atoms): 747 to 957 s each on 16 vCPUs (AMD EPYC).", "first guesses at the step's saddles with the learned potential PET-MAD and D3(BJ), 2 runs (157 to 162 atoms): 542 to 1,228 s each on 16 vCPUs (AMD EPYC).", "relaxations with a learned potential, and not DFT, 2 runs (151 to 157 atoms): 22 to 48 s each on one shared H100.", "checks of the proposed structures with the learned potential PET-MAD and D3(BJ), 3 runs (157 to 162 atoms): 55 to 474 s each on 8 vCPUs (AMD EPYC).", "r²SCAN+rVV10 relaxation in our DFT code, with the learned potential PET-MAD choosing the steps, 12 runs (126 to 157 atoms): 46 to 208 s each on 16 vCPUs (AMD EPYC).", "r²SCAN+rVV10 single point in our DFT code, with a search for lower electronic states, 15 runs (126 to 157 atoms): 105 to 417 s each on 16 vCPUs (AMD EPYC, Intel Xeon).", "r²SCAN+rVV10 relaxation of a molecule in our DFT code, with the learned potential PET-MAD choosing the steps (36 atoms): 151 s on 16 vCPUs (AMD EPYC).", "r²SCAN+rVV10 single point of a molecule in our DFT code, with a search for lower electronic states (36 atoms): 60 s on 16 vCPUs (AMD EPYC).", "search for the step's paths with the learned potential PET-MAD and D3(BJ) (157 atoms): 7,663 s on 16 vCPUs (AMD EPYC).", "searches for saddles and their ends with a learned potential, and not DFT, 3 runs (157 atoms): 32 to 617 s each on one shared H100.", "turning groups about their bonds, with no energies: 4 s on 4 vCPUs (AMD EPYC).", "r²SCAN+rVV10 search for saddles and their ends in our DFT code, with the learned potential PET-MAD choosing the steps (157 atoms): 1,818 s on 16 vCPUs (Intel Xeon).", "r²SCAN+rVV10 relaxation of a molecule in our DFT code, with the learned potential PET-MAD choosing the steps, 2 runs (6 atoms): 15 to 27 s each on 8 vCPUs (AMD EPYC).", "r²SCAN+rVV10 single point of a molecule in our DFT code, with a search for lower electronic states, 2 runs (6 atoms): 16 to 22 s each on 8 vCPUs (AMD EPYC).", "rev-vdW-DF2 single point in our DFT code, with a search for lower electronic states, 2 runs (151 to 157 atoms): 76 to 126 s each on 16 vCPUs (AMD EPYC, Intel Xeon).", "RPBE single point in our DFT code, with a search for lower electronic states, 2 runs (151 to 157 atoms): 60 to 90 s each on 16 vCPUs (AMD EPYC, Intel Xeon).", "HSE06-D3(BJ) single point in our DFT code, with a search for lower electronic states, 2 runs (151 to 157 atoms): 22 to 23 s each on one H200.", "ωB97M-V single point in our DFT code, with a search for lower electronic states, 2 runs (151 to 157 atoms): 51 to 62 s each on one H200.", "rev-vdW-DF2 single point of a molecule in our DFT code, with a search for lower electronic states (6 atoms): 29 s on 8 vCPUs (Intel Xeon).", "RPBE single point of a molecule in our DFT code, with a search for lower electronic states (6 atoms): 8 s on 8 vCPUs (AMD EPYC).", "HSE06-D3(BJ) single point of a molecule in our DFT code, with a search for lower electronic states (6 atoms): 14 s on 8 vCPUs (AMD EPYC).", "ωB97M-V single point of a molecule in our DFT code, with a search for lower electronic states (6 atoms): 37 s on 8 vCPUs (AMD EPYC).", "rev-vdW-DF2 single points on 3 structures in our DFT code, with a search for lower electronic states (157 atoms): 197 s on 16 vCPUs (AMD EPYC).", "RPBE single points on 3 structures in our DFT code, with a search for lower electronic states (157 atoms): 160 s on 16 vCPUs (AMD EPYC).", "HSE06-D3(BJ) single points on 3 structures in our DFT code, with a search for lower electronic states (157 atoms): 62 s on one H200.", "ωB97M-V single points on 3 structures in our DFT code, with a search for lower electronic states (157 atoms): 141 s on one H200.", "r²SCAN+rVV10 force constants by finite differences in our DFT code, 4 runs (151 to 157 atoms): 734 to 965 s each on 16 vCPUs (AMD EPYC).", "r²SCAN+rVV10 force constants by finite differences in our DFT code (6 atoms): 87 s on 8 vCPUs (AMD EPYC)."]}